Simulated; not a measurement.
{"formula": "CsScP2Se3S4", "space_group": "C2", "property": "relaxed structure and formation energy", "method": {"name": "r²SCAN+rVV10", "program": "dft"}, "notes": ["The hull is built from a list of measured and predicted phases of these elements, in the same method. Most of those were relaxed by a learned potential and then loosely by DFT, which in a few left the potential's cell as it was.", "In our tests the cohesive energies of 22 transition metals missed by 0.4 eV per atom on average, and a compound carries its elements' errors in proportion.", "A label such as Se1 counts that element's sites, in the structure's order.", "Our list of phases has no other structure of this formula, so none was compared.", "The gap in r²SCAN+rVV10 is typically 20 to 30% too narrow, by our tests."], "values": {"formation_energy_eV_per_atom": -0.924, "energy_above_hull_meV_per_atom": 1, "cohesive_energy_eV_per_atom": 3.88, "band_gap_eV": 1.99, "gap_is_direct": false, "least_direct_gap_eV": 2.0, "density_g_per_cm3": 3.31, "volume_Å3_per_atom": 27.57, "magnetic_order": "none", "dimensions_of_bonding": 3, "is_polar": true, "nearest_neighbours_Å": {"P–S": 2.02, "P–Se": 2.19, "Sc–S": 2.6, "Cs–S": 3.64}, "neighbours": {"Cs": "4 S (2 at 3.64 and 2 at 3.73 Å) and 6 Se (2 at 3.66, 2 at 3.81 and 2 at 3.93 Å)", "Sc": "4 S at 2.60 Å and 2 Se at 2.69 Å [ScS₄Se₂ octahedron, angles 80 to 107°]", "P": "2 S at 2.02 Å and 2 Se at 2.19 and 2.30 Å", "Se1": "2 P at 2.30 Å (104° apart) and 2 Cs at 3.66 Å", "Se2": "1 P at 2.19 Å, 1 Sc at 2.69 Å (P–Se–Sc 82°) and 2 Cs at 3.81 and 3.93 Å", "S1 and S2": "1 P at 2.02 Å, 1 Sc at 2.60 Å (P–S–Sc 88 to 115°) and 1 Cs at 3.64 to 3.73 Å"}, "shortest_distances_of_other_pairs_Å": {"Cs–P": 4.28}, "lowest_mixture_of_other_formulas": [{"formula": "CsScP2S7", "space_group": "C2", "share_of_atoms": 0.571, "formation_energy_eV_per_atom": -1.016, "structure_is_from": "OQMD"}, {"formula": "CsScP2Se7", "space_group": "C2", "share_of_atoms": 0.429, "formation_energy_eV_per_atom": -0.802, "structure_is_from": "OQMD"}], "energy_above_that_mixture_meV_per_atom": 1}, "structure": {"cell": {"a": 9.013, "b": 9.909, "c": 6.85, "beta": 97.52}, "sites": [["Cs", "2a", 0, 0, 0], ["Sc", "2b", 0, 0.6242, 0.5], ["P", "4c", 0.1981, 0.2743, 0.5895], ["Se", "2b", 0, 0.1311, 0.5], ["Se", "4c", 0.1602, 0.6501, 0.1974], ["S", "4c", 0.1313, 0.4383, 0.7292], ["S", "4c", 0.1957, 0.8005, 0.6494]], "relaxed_in": "r²SCAN+rVV10", "before_relaxation": {"source": "a calculated one from the Open Quantum Materials Database", "space_group": "C2", "cell": {"a": 9.096, "b": 10.069, "c": 7.159, "beta": 98.83}, "sites": [["Cs", "2a", 0, 0, 0], ["Sc", "2b", 0, 0.5995, 0.5], ["P", "4c", 0.2017, 0.2523, 0.585], ["Se", "2b", 0, 0.111, 0.5], ["Se", "4c", 0.1541, 0.6282, 0.2073], ["S", "4c", 0.1394, 0.4162, 0.7183], ["S", "4c", 0.1954, 0.7753, 0.6448]]}}, "notes_on_the_results": {"notes": ["DFT reaches this structure both by itself and after a learned potential has taken the relaxation's first steps. No distortion of lower symmetry was looked for, except any that an order of spins or orbitals brings, so the crystal may be unstable against one.", "Through its 2 Se and 4 S, Sc shares edges with 2 P, and corners with 2 P. Through its 2 Se and 2 S, P shares an edge with 1 Sc, and corners with 1 Sc and 1 P (P–Se–P 104°). That count leaves out Cs.", "The formation energy is relative to bcc Cs, hcp Sc (ferromagnetic in r²SCAN+rVV10, unlike the real metal; the moments lower that metal by about 40 meV per Sc atom), black P (measured enthalpies usually start from red P or else from white P, which lies higher), trigonal Se and orthorhombic S₈.", "No moments survive from a start with parallel spins.", "The band gap is indirect, from a point near k = (0, 0.22, 0) to Γ. At their nearest, the two edges' k-points lie 0.14 Å⁻¹ apart. The least direct gap lies at Γ. Here k is in the reciprocal axes of the conventional cell."], "on_the_method": {"known_error": "On compounds with a large volume per atom in our tests, it missed measured formation enthalpies by 0.06 eV per atom and volumes by 1.7% on average. Its competing phases and elements may have used any of our builds. Put on one zero, their energies agreed within 0.13 meV per atom in nine of ten, but about one magnetic run in fifty ended in another state."}}, "run_times": {"relaxation_and_ground_state": ["The learned potential PET-MAD, first guess at the structure, which DFT may not use (11 atoms): 13 s on 4 vCPUs (AMD EPYC).", "r²SCAN+rVV10 single point, 2 runs (11 atoms, spin-polarised): 21 s (32 k-points) and 46 s (36 k-points) on 4 vCPUs.", "r²SCAN+rVV10 single point (11 atoms, 128 k-points): 8 s on 16 vCPUs (AMD EPYC).", "r²SCAN+rVV10 relaxation, 2 runs (11 atoms, 7 steps): 8 s (24 k-points) and 14 s (36 k-points) on 16 vCPUs (AMD EPYC).", "r²SCAN+rVV10 single point with band energies (11 atoms, 36 k-points, bands at 75 k-points): 8 s on 16 vCPUs (AMD EPYC).", "r²SCAN+rVV10 single point with band energies (11 atoms, 36 k-points, bands at 14 k-points): 17 s on 4 vCPUs (Intel Xeon).", "Together these used 17 vCPU-minutes."]}}